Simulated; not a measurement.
{"material": "amorphous Si₀.₇Hf₀.₃O₂ on monolayer WSe₂", "family": "amorphous insulators on monolayer channels", "design": {"channel": "WSe2", "host": "Si", "guest": "Hf", "share": 0.3, "nitrogen": 0}, "what": "one periodic stack of amorphous Si₀.₇Hf₀.₃O₂ and monolayer WSe₂, with two interfaces", "formula": "Hf13W12H8O90Se24Si30", "method": "A stack is periodic, with one perfect trigonal prismatic sheet of 12 formula units between the two faces of a film of the insulator. The film was melted and quenched alone by the learned potential PET-MAD, with every mass set to 25 u, and four hydrogens on each face, which extra anions balance (two H₂O in an oxide). Restraints kept it within 21 Å, the anions apart, and each hydrogen on an anion near its face. That potential, with D3's dispersion, laid the sheet on the film and set the stack's height. Then r²SCAN+rVV10 relaxed its atoms for up to about eight steps at Γ, and r²SCAN at one other k-point lined up the sheet and the film's middle by the potentials at their atoms. The insulator's edges are medians over 6 cells of the glass alone, which PET-MAD quenched and r²SCAN relaxed. They are from PBE0 with 1/ε∞ of exact exchange, in one snapshot of PET-MAD's zero-point and 300 K vibrations. The sheet is cut from the 2H crystal, as r²SCAN+rVV10 relaxes that. Its edges are the free sheet's in HSE06, each moved as spin–orbit coupling moves r²SCAN's. The code is our DFT code, but for the crystal, the spin–orbit shifts and the glass's ε∞, which are VASP's.", "check_against_measurements": {"summary": "This method failed its check, against 20 barriers for holes by photoemission on MoS₂ and WS₂ of one or more layers. A change of insulator was 1.31 eV off (root mean square), where 0.5 was allowed and predicting no change gives 1.28. The values were 1.0 eV off, and the worst, one each of TiO₂ and ZnO, 2.5 eV. Three changes of channel on silica were 0.95 eV off, against 0.57. Six conduction edges by internal photoemission were from 0.4 eV too low to 1.4 eV too high. These figures are from before hydrogen was tethered to the anions in the melt. The channel's gap, which the barrier for electrons subtracts, is unchecked, as are the density, the permittivity and the bonds.", "properties": {}}, "caveats": ["The barriers rest on the dipoles of the film's faces, which the potential and the assumed amount of hydrogen set, and the standard errors leave that out. The potential feels no long-range field, and nothing keeps a film unpolarised. So a stack's barriers are for the film's middle, between faces whose own can differ by 2 eV. An insulator that is grown on a sheet may meet it quite differently, and its screening of the sheet's gap isn't included.", "A stack has a gap if r²SCAN gives it over 0.3 eV at its one k-point. The others are averaged in, and the mean is unsound if they are the majority.", "By our own rule, a cell is partly crystallised if its cations' strongest Bragg peak is over half a perfect crystal's. Glassy ones have 0.15 to 0.4 of it, and some lie between.", "The hybrid's gaps of these glasses can miss those of real films by about 2 eV either way. Silica's is 9.9 eV against a measured 8.9 (Afanas'ev and Stesmans, 2000).", "The quick quench leaves defects in some films, such as molecules of water, or silicon with under four anions."], "against_photoemission": "This very pair wasn't compared. In the check's SiO₂ on multilayer WSe₂, the insulator's conduction edge over the channel's valence edge is 0.41 eV below one group's measured value. This design may miss by another amount.", "this_stack": {"electron_barrier_ev": 1.895, "hole_barrier_ev": 4.788, "r2scan_gap_at_one_k_point_ev": 2.03}, "mean_of_all_stacks": {"electron_barrier_ev": 1.979, "hole_barrier_ev": 4.705, "percent_with_a_gap": 100.0}, "partly_crystallised": false, "strongest_bragg_peak_of_the_cations": 0.174, "closest_pair_across_without_hydrogen": {"atoms": "Se–O", "angstrom": 3.06}, "hydrogens_on_no_anion": 0, "oxygens_with_two_or_more_hydrogens": 0, "silicons_with_under_four_anions": 0, "quench_ps": 14.1, "structure_from_learned_potential": {"lattice_angstrom": [[11.424, 0.0, 0.0], [-5.712, 9.894, 0.0], [0.0, 0.0, 27.886]], "sites_fractional": [["W", 0.1526, 0.654, 0.0619], ["Se", 0.8197, 0.3199, 0.0021], ["Se", 0.818, 0.3189, 0.1199], ["W", 0.3197, 0.9869, 0.0617], ["Se", 0.9865, 0.6539, 0.0021], ["Se", 0.9854, 0.6532, 0.1214], ["W", 0.1537, 0.1533, 0.062], ["Se", 0.8199, 0.8201, 0.0022], ["Se", 0.8188, 0.8192, 0.1215], ["W", 0.3196, 0.487, 0.0614], ["Se", 0.9859, 0.1519, 0.003], ["Se", 0.9862, 0.1536, 0.1214], ["W", 0.4863, 0.82, 0.0615], ["Se", 0.1532, 0.488, 0.0024], ["Se", 0.1527, 0.4866, 0.121], ["W", 0.4862, 0.3197, 0.0616], ["Se", 0.1532, 0.9869, 0.0021], ["Se", 0.1532, 0.9868, 0.1215], ["W", 0.6528, 0.6533, 0.0615], ["Se", 0.3193, 0.3198, 0.002], ["Se", 0.3202, 0.3209, 0.1213], ["W", 0.8186, 0.9858, 0.062], ["Se", 0.4864, 0.6535, 0.0017], ["Se", 0.4858, 0.653, 0.1206], ["W", 0.6513, 0.1518, 0.0615], ["Se", 0.3195, 0.82, 0.0021], ["Se", 0.32, 0.8202, 0.1214], ["W", 0.8193, 0.4875, 0.0614], ["Se", 0.4859, 0.1533, 0.0019], ["Se", 0.4862, 0.1534, 0.1214], ["W", 0.9863, 0.8203, 0.0618], ["Se", 0.6527, 0.4865, 0.0019], ["Se", 0.6528, 0.4867, 0.1213], ["W", 0.9868, 0.3203, 0.0616], ["Se", 0.6531, 0.9861, 0.002], ["Se", 0.6519, 0.986, 0.1215], ["O", 0.2239, 0.1224, 0.4842], ["Hf", 0.7553, 0.3971, 0.7452], ["Si", 0.0511, 0.2349, 0.3477], ["O", 0.6441, 0.543, 0.6727], ["Si", 0.6194, 0.1879, 0.3923], ["Si", 0.0972, 0.7095, 0.3545], ["Hf", 0.6168, 0.7995, 0.5556], ["Si", 0.4088, 0.0821, 0.8232], ["Hf", 0.764, 0.9148, 0.3362], ["Si", 0.6774, 0.6996, 0.6697], ["O", 0.9648, 0.3754, 0.5689], ["O", 0.3945, 0.712, 0.5624], ["O", 0.7719, 0.8519, 0.5124], ["O", 0.9701, 0.7317, 0.3585], ["O", 0.8292, 0.2678, 0.7413], ["O", 0.7279, 0.8941, 0.4217], ["O", 0.8446, 0.9925, 0.6084], ["O", 0.8752, 0.688, 0.5878], ["Si", 0.2535, 0.6813, 0.4352], ["O", 0.7471, 0.2364, 0.5199], ["O", 0.6234, 0.725, 0.6197], ["O", 0.5428, 0.0787, 0.8383], ["O", 0.2809, 0.5308, 0.7152], ["O", 0.27, 0.1173, 0.575], ["Hf", 0.2381, 0.4283, 0.7794], ["O", 0.1222, 0.2824, 0.4784], ["O", 0.9704, 0.3757, 0.6656], ["O", 0.1998, 0.2502, 0.3469], ["O", 0.8615, 0.5027, 0.5263], ["O", 0.2571, 0.7537, 0.4868], ["O", 0.1232, 0.6635, 0.4069], ["O", 0.0965, 0.1862, 0.6354], ["O", 0.2779, 0.1195, 0.7253], ["O", 0.3366, 0.9722, 0.7801], ["Hf", 0.4183, 0.9092, 0.3288], ["Hf", 0.0727, 0.4723, 0.2694], ["Si", 0.3936, 0.6297, 0.2641], ["O", 0.616, 0.9506, 0.6745], ["O", 0.3086, 0.0577, 0.8684], ["O", 0.5911, 0.2881, 0.4241], ["O", 0.5316, 0.6104, 0.5294], ["O", 0.7195, 0.3285, 0.8068], ["Si", 0.7416, 0.0381, 0.6365], ["O", 0.9323, 0.4465, 0.2235], ["Si", 0.8309, 0.6934, 0.3843], ["Si", 0.2506, 0.9661, 0.733], ["O", 0.4775, 0.2906, 0.3024], ["O", 0.6678, 0.2493, 0.3386], ["O", 0.1613, 0.6685, 0.7281], ["O", 0.5597, 0.9309, 0.4996], ["Si", 0.0942, 0.3822, 0.446], ["O", 0.1683, 0.6489, 0.5756], ["O", 0.23, 0.5305, 0.445], ["Si", 0.9471, 0.7841, 0.6343], ["O", 0.2479, 0.5427, 0.237], ["Si", 0.6104, 0.4366, 0.4227], ["O", 0.3925, 0.7545, 0.2898], ["O", 0.6664, 0.9765, 0.7682], ["Si", 0.29, 0.7645, 0.5419], ["O", 0.0836, 0.2897, 0.7261], ["Si", 0.8028, 0.5324, 0.5734], ["O", 0.9345, 0.0793, 0.3492], ["O", 0.3931, 0.7783, 0.4081], ["O", 0.5547, 0.3052, 0.7168], ["Hf", 0.5815, 0.0817, 0.5425], ["O", 0.3809, 0.3205, 0.6462], ["O", 0.4794, 0.04, 0.3899], ["O", 0.9027, 0.5839, 0.7407], ["Hf", 0.2326, 0.3485, 0.6677], ["O", 0.4765, 0.0613, 0.2843], ["O", 0.0346, 0.0982, 0.546], ["O", 0.2259, 0.8468, 0.3379], ["O", 0.3222, 0.7131, 0.652], ["O", 0.4807, 0.4333, 0.3987], ["Si", 0.9374, 0.253, 0.705], ["O", 0.0276, 0.7196, 0.6612], ["Hf", 0.3272, 0.0209, 0.6169], ["O", 0.7596, 0.1893, 0.6204], ["Si", 0.0077, 0.0574, 0.6014], ["O", 0.0618, 0.3297, 0.9058], ["Si", 0.5433, 0.4807, 0.5236], ["O", 0.842, 0.7879, 0.6713], ["Si", 0.8797, 0.3426, 0.6176], ["O", 0.3496, 0.9135, 0.5658], ["O", 0.4043, 0.3413, 0.5281], ["O", 0.6303, 0.4889, 0.4776], ["O", 0.6599, 0.2857, 0.2435], ["O", 0.7479, 0.9057, 0.2649], ["O", 0.7131, 0.1431, 0.4208], ["O", 0.1425, 0.2462, 0.8292], ["O", 0.4013, 0.5281, 0.3033], ["O", 0.0761, 0.4141, 0.8141], ["O", 0.857, 0.7649, 0.4369], ["O", 0.6282, 0.751, 0.7162], ["O", 0.5139, 0.1698, 0.6164], ["O", 0.3517, 0.361, 0.7416], ["O", 0.6359, 0.4686, 0.5712], ["Hf", 0.5815, 0.9433, 0.4257], ["O", 0.0476, 0.9377, 0.616], ["O", 0.9726, 0.0233, 0.4565], ["Si", 0.4063, 0.2566, 0.7462], ["O", 0.8572, 0.1069, 0.6831], ["Si", 0.0424, 0.7036, 0.7187], ["Si", 0.5912, 0.8715, 0.7244], ["Si", 0.8313, 0.8812, 0.4588], ["O", 0.031, 0.3036, 0.2997], ["O", 0.801, 0.4343, 0.619], ["O", 0.4296, 0.7928, 0.7374], ["Hf", 0.5604, 0.3618, 0.6403], ["O", 0.7511, 0.7405, 0.349], ["Si", 0.0871, 0.1306, 0.4912], ["Hf", 0.7178, 0.1432, 0.8049], ["Si", 0.8883, 0.3752, 0.5185], ["Hf", 0.3911, 0.3751, 0.3366], ["O", 0.0932, 0.8522, 0.7424], ["O", 0.5182, 0.6807, 0.2264], ["Si", 0.2782, 0.6202, 0.6048], ["Si", 0.3432, 0.1787, 0.5237], ["O", 0.0456, 0.322, 0.3932], ["O", 0.0645, 0.5888, 0.3169], ["O", 0.2492, 0.4725, 0.6155], ["O", 0.9778, 0.4016, 0.4722], ["Si", 0.5701, 0.2224, 0.2914], ["O", 0.2975, 0.9383, 0.682], ["Si", 0.0278, 0.2891, 0.85], ["O", 0.6273, 0.9686, 0.5886], ["O", 0.6024, 0.9259, 0.3502], ["O", 0.46, 0.1427, 0.5142], ["O", 0.8724, 0.1714, 0.8439], ["O", 0.7456, 0.532, 0.3927], ["O", 0.3779, 0.5671, 0.8166], ["O", 0.434, 0.2264, 0.8006], ["Si", 0.3003, 0.6812, 0.7084], ["H", 0.7553, 0.9795, 0.2461], ["H", 0.9013, 0.3959, 0.1941], ["H", 0.6032, 0.7572, 0.2378], ["H", 0.7536, 0.3568, 0.2454], ["H", 0.3053, 0.9991, 0.8937], ["H", 0.0012, 0.2662, 0.9293], ["H", 0.4518, 0.6559, 0.8225], ["H", 0.1728, 0.194, 0.847]]}, "structure_after_r2scan": {"lattice_angstrom": [[11.424, 0.0, 0.0], [-5.712, 9.894, 0.0], [0.0, 0.0, 27.886]], "sites_fractional": [["W", 0.0918, 0.6621, 0.0657], ["Se", 0.7584, 0.3287, 0.006], ["Se", 0.7581, 0.3283, 0.1249], ["W", 0.2588, 0.9954, 0.066], ["Se", 0.9251, 0.6625, 0.006], ["Se", 0.9253, 0.6619, 0.126], ["W", 0.0933, 0.1624, 0.066], ["Se", 0.7584, 0.8283, 0.0062], ["Se", 0.7578, 0.8279, 0.1262], ["W", 0.2588, 0.4952, 0.0652], ["Se", 0.925, 0.1612, 0.0067], ["Se", 0.9257, 0.1623, 0.1256], ["W", 0.4254, 0.8284, 0.0655], ["Se", 0.0921, 0.4965, 0.0056], ["Se", 0.0938, 0.4961, 0.1252], ["W", 0.4256, 0.3287, 0.066], ["Se", 0.092, 0.995, 0.0061], ["Se", 0.0924, 0.9955, 0.126], ["W", 0.5915, 0.6617, 0.0661], ["Se", 0.2596, 0.3283, 0.0058], ["Se", 0.2592, 0.3299, 0.1259], ["W", 0.7578, 0.9944, 0.0661], ["Se", 0.4259, 0.6619, 0.0056], ["Se", 0.4238, 0.6614, 0.1252], ["W", 0.5915, 0.1607, 0.0658], ["Se", 0.2586, 0.8289, 0.0059], ["Se", 0.259, 0.8286, 0.1257], ["W", 0.7585, 0.496, 0.0659], ["Se", 0.4255, 0.1618, 0.006], ["Se", 0.4257, 0.1618, 0.126], ["W", 0.9252, 0.8287, 0.0661], ["Se", 0.5918, 0.4952, 0.0061], ["Se", 0.592, 0.4957, 0.1262], ["W", 0.9262, 0.3297, 0.0656], ["Se", 0.5924, 0.995, 0.0058], ["Se", 0.5912, 0.9943, 0.126], ["O", 0.2456, 0.119, 0.4859], ["Hf", 0.7726, 0.3994, 0.744], ["Si", 0.0633, 0.2274, 0.3488], ["O", 0.6626, 0.5481, 0.673], ["Si", 0.6208, 0.1799, 0.3914], ["Si", 0.1135, 0.6994, 0.3506], ["Hf", 0.6377, 0.8001, 0.5531], ["Si", 0.4222, 0.081, 0.8225], ["Hf", 0.7802, 0.9054, 0.3329], ["Si", 0.6966, 0.7045, 0.6688], ["O", 0.9856, 0.3799, 0.57], ["O", 0.4144, 0.7103, 0.5617], ["O", 0.7918, 0.8505, 0.5096], ["O", 0.9848, 0.7194, 0.3557], ["O", 0.841, 0.2651, 0.7404], ["O", 0.751, 0.8955, 0.4185], ["O", 0.8607, 0.9962, 0.6059], ["O", 0.8912, 0.6882, 0.5869], ["Si", 0.2736, 0.6733, 0.4304], ["O", 0.7761, 0.2344, 0.5178], ["O", 0.6441, 0.7299, 0.6184], ["O", 0.5581, 0.0808, 0.8371], ["O", 0.2915, 0.53, 0.7145], ["O", 0.2932, 0.1143, 0.5772], ["Hf", 0.2473, 0.4272, 0.7794], ["O", 0.1451, 0.2804, 0.4756], ["O", 0.9863, 0.3747, 0.666], ["O", 0.213, 0.2468, 0.3549], ["O", 0.8774, 0.4999, 0.5263], ["O", 0.2808, 0.7431, 0.483], ["O", 0.1427, 0.6588, 0.4036], ["O", 0.1116, 0.1873, 0.6347], ["O", 0.2957, 0.1234, 0.7234], ["O", 0.3532, 0.975, 0.7781], ["Hf", 0.4352, 0.904, 0.3233], ["Hf", 0.0855, 0.4589, 0.2658], ["Si", 0.4077, 0.6202, 0.2608], ["O", 0.6288, 0.9519, 0.6717], ["O", 0.318, 0.0492, 0.8667], ["O", 0.5837, 0.2777, 0.421], ["O", 0.5525, 0.6105, 0.5283], ["O", 0.7351, 0.3311, 0.8052], ["Si", 0.7568, 0.0398, 0.6344], ["O", 0.9288, 0.4098, 0.2254], ["Si", 0.8477, 0.685, 0.3826], ["Si", 0.2671, 0.9695, 0.7312], ["O", 0.4775, 0.2805, 0.3074], ["O", 0.6751, 0.2426, 0.3384], ["O", 0.1781, 0.6724, 0.7272], ["O", 0.5786, 0.9189, 0.4953], ["Si", 0.1109, 0.3772, 0.4438], ["O", 0.1891, 0.6539, 0.5728], ["O", 0.2498, 0.5215, 0.4378], ["Si", 0.964, 0.7858, 0.6331], ["O", 0.2614, 0.5343, 0.2336], ["Si", 0.6225, 0.4336, 0.4222], ["O", 0.4183, 0.7554, 0.2827], ["O", 0.6806, 0.9817, 0.7659], ["Si", 0.313, 0.7631, 0.5382], ["O", 0.0952, 0.2864, 0.7264], ["Si", 0.8197, 0.532, 0.5733], ["O", 0.9486, 0.0708, 0.3464], ["O", 0.4127, 0.7703, 0.4031], ["O", 0.5703, 0.3113, 0.7177], ["Hf", 0.6057, 0.0759, 0.5343], ["O", 0.3984, 0.3324, 0.646], ["O", 0.4877, 0.0275, 0.3868], ["O", 0.9199, 0.5861, 0.7399], ["Hf", 0.2448, 0.3501, 0.6675], ["O", 0.4892, 0.0609, 0.2818], ["O", 0.0558, 0.1024, 0.5447], ["O", 0.2419, 0.836, 0.3329], ["O", 0.3367, 0.7145, 0.6506], ["O", 0.5005, 0.4477, 0.3997], ["Si", 0.9497, 0.2495, 0.7046], ["O", 0.044, 0.7204, 0.6598], ["Hf", 0.3592, 0.0188, 0.6153], ["O", 0.7761, 0.1911, 0.6195], ["Si", 0.0245, 0.0594, 0.6], ["O", 0.0752, 0.3272, 0.9063], ["Si", 0.5608, 0.4783, 0.5236], ["O", 0.861, 0.7915, 0.6706], ["Si", 0.8961, 0.3438, 0.6177], ["O", 0.3769, 0.9149, 0.5601], ["O", 0.4202, 0.3408, 0.5303], ["O", 0.6459, 0.4795, 0.4781], ["O", 0.6621, 0.3043, 0.2457], ["O", 0.763, 0.8885, 0.2624], ["O", 0.7136, 0.1386, 0.4229], ["O", 0.1553, 0.2458, 0.8291], ["O", 0.4052, 0.5224, 0.3042], ["O", 0.0848, 0.4098, 0.8144], ["O", 0.8775, 0.7626, 0.4343], ["O", 0.6471, 0.7573, 0.7148], ["O", 0.5348, 0.1773, 0.6214], ["O", 0.3636, 0.3616, 0.7427], ["O", 0.6532, 0.4693, 0.5714], ["Hf", 0.5983, 0.9364, 0.4206], ["O", 0.0605, 0.9383, 0.6139], ["O", 0.9954, 0.0208, 0.4552], ["Si", 0.421, 0.2592, 0.7466], ["O", 0.8706, 0.1043, 0.6818], ["Si", 0.0587, 0.7065, 0.7176], ["Si", 0.6067, 0.8753, 0.7223], ["Si", 0.8526, 0.88, 0.4558], ["O", 0.0573, 0.3, 0.2996], ["O", 0.8194, 0.4369, 0.6194], ["O", 0.4455, 0.7939, 0.7355], ["Hf", 0.575, 0.3663, 0.6409], ["O", 0.7663, 0.7313, 0.3477], ["Si", 0.1091, 0.1294, 0.49], ["Hf", 0.7334, 0.1453, 0.8044], ["Si", 0.9126, 0.3778, 0.5187], ["Hf", 0.4, 0.3753, 0.3399], ["O", 0.1093, 0.8561, 0.7404], ["O", 0.5329, 0.6553, 0.2247], ["Si", 0.2947, 0.6218, 0.6033], ["Si", 0.3639, 0.179, 0.5258], ["O", 0.0417, 0.3069, 0.3939], ["O", 0.0825, 0.578, 0.3136], ["O", 0.2618, 0.4734, 0.615], ["O", 0.0085, 0.4099, 0.4739], ["Si", 0.5759, 0.2219, 0.2921], ["O", 0.3144, 0.9393, 0.6806], ["Si", 0.0399, 0.2861, 0.8509], ["O", 0.6442, 0.9715, 0.5853], ["O", 0.6229, 0.9259, 0.3464], ["O", 0.4862, 0.1501, 0.5164], ["O", 0.8846, 0.1676, 0.8438], ["O", 0.7621, 0.5244, 0.3938], ["O", 0.3846, 0.569, 0.8159], ["O", 0.4454, 0.2258, 0.8008], ["Si", 0.3152, 0.6821, 0.7072], ["H", 0.7694, 0.954, 0.2394], ["H", 0.8884, 0.3682, 0.1953], ["H", 0.619, 0.731, 0.2355], ["H", 0.7602, 0.3502, 0.246], ["H", 0.3312, 0.0156, 0.8966], ["H", 0.0174, 0.2642, 0.9305], ["H", 0.4505, 0.6563, 0.8272], ["H", 0.1881, 0.1947, 0.8464]]}, "definitions": "The barrier for holes is the channel's valence edge less the insulator's, and that for electrons is the insulator's conduction edge less the channel's. By our own rule, the glass's valence edge passes over one filled level for every 20 anions, which in oxides usually puts it 0.2 to 0.7 eV under the highest, and with nitrogen can put it further. Its conduction edge passes over up to as many empty levels that are spread over fewer than ten atoms.", "run_times": ["r²SCAN and HSE06 on the channel in our DFT code, 2 runs (3 to 12 atoms): 24 to 45 s each on 16 vCPUs (AMD EPYC, Intel Xeon).", "melt, quench and vibrations of the glass with PET-MAD, 6 runs (111 atoms): 2,100 to 2,562 s each on 4 vCPUs (AMD EPYC).", "r²SCAN relaxation of the glass in our DFT code, 6 runs (111 atoms): 136 to 384 s each on 16 vCPUs (AMD EPYC, Intel Xeon).", "levels of the glass in our DFT code, once with HSE06 and twice with dielectric-dependent PBE0, 6 runs (111 atoms): 381 to 595 s each on 16 vCPUs (AMD EPYC, Intel Xeon).", "melt and quench of the film with PET-MAD, 16 runs (141 atoms): 845 to 2,476 s each on 4 vCPUs (AMD EPYC, Intel Xeon).", "relaxation of the sheet on the film with PET-MAD and D3, 16 runs (177 atoms): 141 to 790 s each on 4 vCPUs (AMD EPYC, Intel Xeon).", "r²SCAN+rVV10 relaxation of the stack in our DFT code, 16 runs (177 atoms): 93 to 211 s each on 16 vCPUs (AMD EPYC)."]}